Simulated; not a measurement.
{"material": "amorphous SiO₂/largely crystalline HfO₂ with an oxide layer of 75% Ba and 25% B", "family": "dipole layers between amorphous silica and largely crystalline hafnia", "design": {"dopant": "B", "codopant": "Ba", "share": 75}, "added_cations_1e14_per_cm2": {"B": 1.81, "Ba": 5.44}, "method": "Learned potentials made this structure. NEP89 quenched the two films, and PET-MAD relaxed them, and then, with every mass set to 25 u, melted the middle of the stack at 5000 K, held it at 3200 K for 4.5 ps, cooled it to 1400 K in 9 ps and then to 100 K, and relaxed it. r²SCAN at 500 eV (PAW, Γ point, dipole correction) then relaxed it for up to 12 steps, towards 0.12 eV/Å. Atoms tagged 0 stayed where the potentials put them, and those tagged 2 moved as one body. The undoped stacks' and crystalline oxides' values were calculated beforehand in the DFT code, with the same PAW files. A threshold shift is the vacuum step of a blank, which is the same stack with a layer of HfO₂, less this stack's.", "check_against_measurements": "This method missed its check: for six elements, differences between mean shifts were 0.32 V off, where 0.25 was allowed and predicting no change gives 0.44. That supports a large change's direction, and not its size. The other quantities are unchecked. No measured shift was compared for B. No measured shift was compared for Ba.", "limits": "There is no silicon channel, gate metal or fixed charge, and the layer was put at the interface by hand. The potentials have no explicit long-range electrostatics. PET-MAD's energies favour large dipoles more than r²SCAN's do, so it probably exaggerates differences between layers. The slab's free faces can set its gap. The melt's height is fixed by an assumed volume for each oxide, which the added thickness mostly repeats.", "note": "This is one small glass. Its step scatters from glass to glass by 0.6 to 1.2 V, depending on the layer, so only the mean of many is a prediction. A state's shares are as the DFT code divides it among the atoms, and another division would give other shares.", "zero_of_the_shifts": "The blank only adds HfO₂ to HfO₂, which should shift nothing, yet its vacuum step lies 0.26 ± 0.05 V from that of the stack with no layer, for an unknown cause. So the zero of these shifts is unsure by about that much, and those from the blank were mostly more negative than the measured ones.", "threshold_shift_of_all_cells_V": {"mean": -1.201, "standard_error": 0.093, "cells": 127, "mean_from_the_stack_with_no_layer": -0.94}, "r2SCAN": {"vacuum_step_hafnia_less_silica_eV": 1.128, "slab_gap_eV": 3.104, "highest_filled_state_shares": {"O": 0.96, "Si": 0.0, "Hf": 0.04, "B": 0.0, "Ba": 0.0}, "lowest_empty_state_shares": {"O": 0.7, "Si": 0.24, "Hf": 0.0, "B": 0.01, "Ba": 0.04}, "threshold_shift_V": -2.818, "largest_force_left_eV_per_angstrom": 0.09, "dopants": {"B": {"effective_coordination_number": 2.44, "oxygen_bond_angstrom": 1.313, "share_of_its_oxygens_on_Si": 0.2, "share_of_its_oxygens_on_Hf": 0.2}, "Ba": {"effective_coordination_number": 4.95, "oxygen_bond_angstrom": 2.631, "share_of_its_oxygens_on_Si": 0.32, "share_of_its_oxygens_on_Hf": 0.68}}, "Si_O_Si_bridges": 44, "oxygens_on_one_Si": 8, "O_O_bonds": 0}, "structure_from_the_learned_potentials": {"cell_angstrom": [10.5, 10.5, 30.0], "elements": "O O O O O O O O O Si O O Si Si O Si Si Si O O O O O O O Si O O O O O Si O O O O O O O O O O Si Si Si O Si O O O Si O O O Si Si O O Si Si Si O Si O Si Si O O Si O Si Si O Hf O O O O O O O Hf Hf O O O Hf Hf O Hf O O O Hf Hf O Hf O O O Hf O O O O O O Hf O O O O Hf O O Hf O Hf Hf O O O O Hf O Hf O O O O O Hf O Hf Hf O Hf Hf O Hf O Hf O O B O O O O O Ba O Ba B O Ba Ba O O Ba Ba", "tags": "10010001001010111010110111011000110111100011001000000010111011111011000022212112122111212112221111111212121121222111112212211211122222122122212211111111111111111", "positions_angstrom": [[1.964, 2.15, 10.593], [7.977, 2.748, 7.123], [0.426, 9.484, 7.705], [4.42, 7.168, 15.626], [2.584, 2.646, 5.995], [4.185, 0.449, 6.456], [9.515, 9.741, 5.518], [1.536, 5.607, 10.088], [2.039, 4.202, 8.022], [7.746, 1.691, 8.318], [3.181, 9.751, 12.963], [6.371, 1.012, 7.861], [2.606, 0.995, 9.743], [0.568, 9.525, 6.079], [7.286, 3.476, 13.81], [5.23, 4.894, 9.885], [1.689, 6.208, 11.591], [9.56, 9.828, 8.493], [6.506, 10.212, 10.502], [1.297, 8.131, 5.581], [8.652, 6.077, 10.366], [4.248, 0.823, 9.809], [8.597, 4.931, 5.881], [8.71, 8.149, 12.042], [7.595, 2.078, 9.936], [4.216, 4.527, 11.965], [0.085, 3.268, 6.493], [8.258, 5.658, 12.832], [5.274, 5.687, 11.367], [8.351, 9.051, 7.737], [9.152, 0.88, 8.323], [5.559, 10.349, 7.114], [4.68, 3.659, 13.228], [2.234, 7.678, 11.605], [2.138, 6.81, 7.757], [2.115, 10.033, 10.34], [9.685, 9.403, 10.019], [1.337, 2.675, 15.326], [0.158, 6.182, 12.121], [9.245, 4.48, 8.465], [2.243, 1.184, 8.148], [7.773, 6.522, 7.832], [9.093, 6.587, 11.857], [5.886, 6.498, 15.847], [9.147, 3.828, 6.957], [1.614, 5.299, 5.698], [5.934, 2.65, 13.547], [8.038, 7.598, 5.496], [1.598, 0.23, 5.746], [6.657, 4.666, 9.092], [1.607, 3.85, 6.503], [4.051, 5.562, 9.015], [10.165, 6.702, 6.861], [6.602, 9.758, 5.975], [7.205, 1.01, 11.148], [1.216, 6.734, 6.422], [9.606, 5.892, 20.374], [8.586, 5.164, 15.447], [5.042, 9.914, 9.846], [2.69, 1.112, 6.578], [7.641, 5.024, 14.176], [2.741, 5.158, 12.31], [9.514, 9.56, 11.631], [4.366, 8.852, 10.857], [2.847, 9.181, 11.518], [8.066, 5.465, 9.013], [4.478, 3.613, 10.601], [8.554, 0.42, 11.828], [8.619, 6.443, 6.46], [5.19, 9.317, 8.346], [2.451, 5.576, 8.77], [8.099, 9.102, 6.126], [5.622, 3.943, 22.687], [4.153, 7.443, 24.074], [2.857, 2.196, 24.449], [5.966, 5.38, 17.004], [5.299, 9.193, 24.5], [7.033, 3.962, 18.983], [9.366, 2.272, 20.165], [8.152, 3.944, 22.497], [5.386, 1.966, 14.875], [6.739, 5.693, 22.978], [1.488, 2.196, 22.974], [1.797, 2.217, 20.917], [7.016, 5.708, 20.886], [1.487, 0.249, 18.76], [1.49, 9.195, 22.972], [0.696, 5.681, 18.887], [0.051, 2.193, 24.501], [8.308, 0.52, 20.387], [7.097, 7.527, 16.122], [2.858, 9.198, 24.447], [2.856, 5.699, 24.448], [4.153, 0.443, 24.077], [8.488, 4.096, 20.358], [4.25, 5.765, 20.653], [2.974, 3.841, 20.339], [10.452, 3.333, 13.339], [7.256, 0.82, 18.754], [1.727, 3.927, 18.766], [5.66, 5.62, 19.239], [2.903, 7.445, 22.49], [1.734, 9.112, 20.964], [5.298, 5.692, 24.5], [4.065, 9.341, 19.959], [8.107, 5.696, 24.454], [6.887, 2.156, 20.902], [5.834, 2.278, 19.105], [0.372, 3.946, 22.688], [9.938, 7.221, 17.757], [0.374, 7.445, 22.687], [0.051, 9.195, 24.5], [9.404, 7.444, 24.08], [1.831, 8.831, 16.549], [4.492, 3.963, 18.849], [8.418, 6.117, 17.239], [1.844, 5.72, 16.914], [2.899, 7.302, 17.055], [4.152, 3.942, 24.078], [8.153, 0.445, 22.495], [9.426, 9.287, 19.699], [8.109, 2.196, 24.455], [8.154, 7.444, 22.496], [2.707, 0.352, 20.344], [1.725, 5.611, 20.736], [6.74, 2.195, 22.98], [7.127, 9.191, 20.853], [1.782, 7.514, 18.867], [4.359, 7.118, 18.494], [2.902, 0.445, 22.491], [5.625, 0.445, 22.688], [9.405, 0.443, 24.078], [0.374, 0.445, 22.684], [1.488, 5.696, 22.974], [3.163, 7.589, 20.38], [5.299, 2.194, 24.504], [6.741, 9.194, 22.977], [0.374, 9.215, 18.052], [5.627, 7.444, 22.686], [9.403, 3.944, 24.081], [8.108, 9.197, 24.453], [8.398, 7.592, 20.411], [2.9, 3.945, 22.493], [0.05, 5.695, 24.502], [0.646, 3.078, 14.342], [0.28, 9.726, 12.51], [4.163, 1.812, 20.06], [6.263, 1.633, 12.313], [9.462, 4.633, 18.233], [5.156, 1.64, 17.189], [5.499, 8.862, 13.588], [10.031, 10.346, 16.785], [5.977, 9.25, 18.055], [5.342, 1.049, 15.963], [6.205, 5.8, 14.381], [3.571, 3.794, 16.448], [1.225, 10.374, 14.67], [7.323, 7.01, 18.783], [5.38, 10.248, 15.698], [10.375, 3.111, 10.804], [10.439, 2.201, 17.797]]}, "structure_after_r2SCAN": {"cell_angstrom": [10.5, 10.5, 30.0], "elements": "O O O O O O O O O Si O O Si Si O Si Si Si O O O O O O O Si O O O O O Si O O O O O O O O O O Si Si Si O Si O O O Si O O O Si Si O O Si Si Si O Si O Si Si O O Si O Si Si O Hf O O O O O O O Hf Hf O O O Hf Hf O Hf O O O Hf Hf O Hf O O O Hf O O O O O O Hf O O O O Hf O O Hf O Hf Hf O O O O Hf O Hf O O O O O Hf O Hf Hf O Hf Hf O Hf O Hf O O B O O O O O Ba O Ba B O Ba Ba O O Ba Ba", "tags": "10010001001010111010110111011000110111100011001000000010111011111011000022212112122111212112221111111212121121222111112212211211122222122122212211111111111111111", "positions_angstrom": [[1.941, 2.175, 10.562], [7.977, 2.748, 7.123], [0.426, 9.484, 7.705], [4.571, 7.174, 15.696], [2.584, 2.646, 5.995], [4.185, 0.449, 6.456], [9.515, 9.741, 5.518], [1.541, 5.618, 10.082], [2.039, 4.202, 8.022], [7.746, 1.691, 8.318], [3.22, 9.728, 12.984], [6.371, 1.012, 7.861], [2.603, 1.003, 9.752], [0.568, 9.525, 6.079], [7.363, 3.448, 13.725], [5.228, 4.886, 9.887], [1.707, 6.2, 11.592], [9.56, 9.828, 8.493], [6.512, 10.208, 10.472], [1.297, 8.131, 5.581], [8.643, 6.068, 10.375], [4.245, 0.823, 9.804], [8.597, 4.931, 5.881], [8.748, 8.153, 12.033], [7.582, 2.077, 9.932], [4.237, 4.492, 11.968], [0.085, 3.268, 6.493], [8.291, 5.681, 12.873], [5.288, 5.661, 11.367], [8.351, 9.051, 7.737], [9.152, 0.88, 8.323], [5.559, 10.349, 7.114], [4.714, 3.62, 13.217], [2.233, 7.676, 11.614], [2.138, 6.81, 7.757], [2.129, 10.043, 10.36], [9.699, 9.4, 10.011], [1.476, 2.532, 15.368], [0.17, 6.163, 12.104], [9.245, 4.48, 8.465], [2.243, 1.184, 8.148], [7.773, 6.522, 7.832], [9.107, 6.584, 11.869], [6.002, 6.421, 15.925], [9.147, 3.828, 6.957], [1.614, 5.299, 5.698], [5.983, 2.634, 13.562], [8.038, 7.598, 5.496], [1.598, 0.23, 5.746], [6.657, 4.666, 9.092], [1.607, 3.85, 6.503], [4.051, 5.562, 9.015], [10.165, 6.702, 6.861], [6.602, 9.758, 5.975], [7.2, 0.996, 11.146], [1.216, 6.734, 6.422], [9.79, 5.822, 20.418], [8.666, 5.059, 15.471], [5.034, 9.911, 9.852], [2.69, 1.112, 6.578], [7.707, 4.978, 14.21], [2.77, 5.151, 12.291], [9.538, 9.568, 11.63], [4.358, 8.843, 10.84], [2.858, 9.176, 11.542], [8.066, 5.465, 9.013], [4.48, 3.596, 10.584], [8.569, 0.425, 11.798], [8.619, 6.443, 6.46], [5.19, 9.317, 8.346], [2.451, 5.576, 8.77], [8.099, 9.102, 6.126], [5.814, 3.872, 22.765], [4.345, 7.373, 24.152], [3.049, 2.126, 24.527], [6.032, 5.291, 17.066], [5.491, 9.122, 24.578], [7.222, 3.899, 19.054], [9.543, 2.202, 20.228], [8.344, 3.874, 22.575], [5.488, 1.974, 14.919], [6.931, 5.622, 23.056], [1.68, 2.126, 23.052], [1.988, 2.15, 20.98], [7.214, 5.66, 20.953], [1.668, 0.181, 18.816], [1.682, 9.124, 23.05], [0.879, 5.598, 18.938], [0.242, 2.122, 24.579], [8.488, 0.435, 20.469], [7.242, 7.424, 16.157], [3.05, 9.127, 24.525], [3.048, 5.629, 24.526], [4.344, 0.372, 24.155], [8.665, 4.025, 20.446], [4.446, 5.722, 20.746], [3.142, 3.77, 20.426], [10.643, 3.395, 13.422], [7.46, 0.743, 18.819], [1.915, 3.849, 18.812], [5.826, 5.557, 19.323], [3.095, 7.374, 22.568], [1.915, 9.035, 21.025], [5.489, 5.622, 24.577], [4.242, 9.268, 20.014], [8.299, 5.625, 24.531], [7.072, 2.074, 20.97], [6.038, 2.201, 19.189], [0.564, 3.875, 22.766], [10.126, 7.152, 17.743], [0.566, 7.375, 22.764], [0.243, 9.124, 24.578], [9.595, 7.374, 24.158], [2.003, 8.774, 16.605], [4.678, 3.884, 18.979], [8.604, 6.047, 17.293], [2.03, 5.656, 16.95], [3.056, 7.244, 17.139], [4.343, 3.872, 24.156], [8.345, 0.374, 22.573], [9.604, 9.198, 19.76], [8.301, 2.126, 24.532], [8.346, 7.373, 22.573], [2.886, 0.282, 20.421], [1.906, 5.532, 20.782], [6.932, 2.124, 23.057], [7.314, 9.12, 20.91], [1.933, 7.443, 18.927], [4.522, 7.044, 18.565], [3.094, 0.375, 22.569], [5.816, 0.374, 22.765], [9.597, 0.373, 24.156], [0.566, 0.374, 22.761], [1.68, 5.626, 23.052], [3.334, 7.524, 20.458], [5.491, 2.123, 24.582], [6.932, 9.124, 23.055], [0.547, 9.144, 18.144], [5.818, 7.373, 22.764], [9.594, 3.874, 24.159], [8.3, 9.127, 24.53], [8.557, 7.499, 20.496], [3.092, 3.874, 22.571], [0.242, 5.624, 24.58], [0.816, 3.031, 14.408], [0.315, 9.768, 12.482], [4.35, 1.7, 20.092], [6.268, 1.603, 12.315], [9.651, 4.572, 18.26], [5.373, 1.597, 17.241], [5.529, 8.782, 13.715], [10.18, 10.251, 16.862], [6.156, 9.183, 18.131], [5.543, 1.033, 16.012], [6.26, 5.709, 14.446], [3.691, 3.683, 16.635], [1.255, 10.255, 14.762], [7.516, 6.92, 18.822], [5.645, 10.242, 15.714], [10.331, 3.09, 10.947], [10.59, 2.118, 17.886]]}, "run_times": ["melt and quench of 2 cells with the learned potential PET-MAD, 64 runs (161 atoms): 2,412 to 5,776 s each on 4 vCPUs (AMD EPYC, Intel Xeon).", "r²SCAN relaxation, 127 runs (161 atoms): 145 to 1,361 s each on 16 vCPUs (AMD EPYC, Intel Xeon).", "HSE06 single point, 4 runs (161 atoms): 415 to 1,049 s each on 16 vCPUs (AMD EPYC, Intel Xeon)."]}